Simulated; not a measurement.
{"reaction": "CdF → Cd + F", "what": "Loss of F from cadmium monofluoride as a radical, in the gas", "about": "Each species is calculated as one uncharged molecule in vacuum, in its lowest form found, whatever its form in a real solid, liquid or vapour. Molecules are chosen to fill series, and some have never been made.", "series": ["Loss of F from MF as a radical, in the gas", "Loss of X from CdX as a radical, in the gas"], "method": {"program": "The DFT code, in Gaussian basis sets, with all electrons and scalar relativity (X2C).", "structures": "Shapes, conformers and spins were searched with the learned potential OrbMol-v2. The lowest few of each spin were then relaxed in PBE0-D3(BJ), which also gave the harmonic vibrations. That used x2c-TZVPPall on C and H, and the energies' basis on other atoms.", "energies": "Single points on those structures, each with a search for lower electronic states, in x2c-TZVPPall (quadruple zeta from K on) with added diffuse functions, and with no counterpoise correction. Open shells are unrestricted, and so is a singlet where that lowers it. Each species has the spin that is lowest in ωB97M-V, which is the main method. ωB97M(2) is a double hybrid.", "CCSD(T)": "On restricted Hartree–Fock orbitals, in x2c-TZVPPall, plus MP2's change on going to x2c-QZVPPall with added diffuse functions. Hf to Hg instead have cc-pwCVTZ-PP and cc-pwCVQZ-PP, with core potentials. The valence is correlated, with any shells just under it, and the rest is frozen. It isn't extrapolated to a complete basis.", "thermal_terms": "An ideal gas at 1 bar, of rigid rotors with PBE0-D3(BJ)'s unscaled harmonic vibrations. The entropy of modes under about 100 cm⁻¹ is damped by Grimme's formula. Only one conformer counts, so entropies and free energies of floppy molecules are rough. All the methods share these terms, and the spin–orbit shift.", "charges_and_bond_orders": "Intrinsic charges and spin populations come from the DFT code's own form of intrinsic atomic orbitals, and bond orders are Wiberg–Mayer indices in similar orbitals.", "spin_orbit_coupling": "Its shift is that of self-consistent two-component PBE0, in a triple-zeta basis with spin–orbit core potentials on heavy atoms. A light degenerate radical has its first-order lowering instead, and a free F, Cl or Br atom has its hydride's shift plus that lowering (an atom's from the DFT code's built-in PBE atom)."}, "check_against_measurements": "On 36 measured main-group bond enthalpies (nearly all to H, halogens or alkyls, and none of them to Ga or In), ωB97M-V is off by a mean of 10 kJ/mol (3.1%), and passes the marks that were set beforehand. Its changes between like molecules are 18% off, and 40 of the 40 clear ones have the right sign. The other methods' mean errors are PBE0-D3(BJ) 4.7% on 39, r²SCAN-D4 5.4% on 39, ωB97M(2) 3.3%, CCSD(T) 3.3% on 38. Cases that the two ωB97M functionals were probably fitted to don't count for those.", "check_of_the_search": "Of 139 random reactions that were searched again, with 2.5 times the effort and other random starts, 0 of 263 species and 2 of 32 saddles came out over 4 kJ/mol lower. The largest fall in a barrier was 41 kJ/mol (13%). The reaction enthalpies moved by a mean of 0.1 kJ/mol (0.04%). That leaves out 1 whose repeat hadn't ended.", "products_less_reactants": {"enthalpy_at_298_K_kJ_per_mol": {"ωB97M-V": 256.0, "PBE0-D3(BJ)": 248.2, "r²SCAN-D4": 269.4, "ωB97M(2)": 247.5, "CCSD(T)": 232.6}, "agreement": "The 5 values agree on its sign. They span 37 kJ/mol, or 14% of ωB97M-V's.", "its_parts_kJ_per_mol": {"ωB97M-V electronic energy": 257.1, "spin–orbit shift": -1.5, "PBE0-D3(BJ) zero-point energy": -3.1, "heating to 298 K": 3.5}, "PBE0-D3(BJ)_entropy_at_298_K_J_per_mol_K": 85, "ωB97M-V_Gibbs_energy_at_1_bar_kJ_per_mol": {"298 K": 231, "500 K": 213, "700 K": 195}, "D3(BJ)_dispersion's_part_of_PBE0's_value_kJ_per_mol": 1.2}, "the_broken_bond_in_PBE0-D3(BJ)": {"ligand": "F", "distances_Å": {"Cd–F": 1.993}, "bond_order": 0.38, "relaxed_force_constant_N_per_m": 250, "ligand's_intrinsic_charge_e": -0.83, "ligand's_Bader_charge_e": -0.71, "electronic_energy_to_part_the_unrelaxed_fragments_kJ_per_mol": 248, "their_relaxation_afterwards_kJ_per_mol": {"the rest": 0, "the ligand": 0}}, "ceilings_on_the_rate": {"method": "A rough ceiling, as no path was searched: the equilibrium constant, times the rate at which the two products would rejoin if every collision of hard spheres 5 Å across did so, and at most kT/h. A barrier to rejoining, a change of spin or the need to line up makes the real rate lower, perhaps by powers of ten. It's the forward rate alone, in the high-pressure limit, so a small molecule at a reactor's pressure can be far slower, and a surface far faster. The rates aren't checked against measurements, and an error of 10 kJ/mol changes one 8-fold at 300 °C. The methods share their entropies, whose error can be tenfold too, and isn't in the spread.", "200 °C": {"log10_of_the_rate_per_s": {"ωB97M-V": -13.8, "PBE0-D3(BJ)": -13.0, "r²SCAN-D4": -15.3, "ωB97M(2)": -12.9, "CCSD(T)": -11.2}, "spread_across_methods_in_powers_of_ten": 4.1, "in_ωB97M-V": {"set_by": "the products' parting", "ΔH_kJ_per_mol": 257, "log10_of_the_prefactor_of_exp(−ΔH/RT)_per_s": 14.6}}, "300 °C": {"log10_of_the_rate_per_s": {"ωB97M-V": -8.9, "PBE0-D3(BJ)": -8.2, "r²SCAN-D4": -10.1, "ωB97M(2)": -8.1, "CCSD(T)": -6.8}, "spread_across_methods_in_powers_of_ten": 3.4, "in_ωB97M-V": {"set_by": "the products' parting", "ΔH_kJ_per_mol": 258, "log10_of_the_prefactor_of_exp(−ΔH/RT)_per_s": 14.6}}, "400 °C": {"log10_of_the_rate_per_s": {"ωB97M-V": -5.4, "PBE0-D3(BJ)": -4.8, "r²SCAN-D4": -6.5, "ωB97M(2)": -4.8, "CCSD(T)": -3.6}, "spread_across_methods_in_powers_of_ten": 2.9, "in_ωB97M-V": {"set_by": "the products' parting", "ΔH_kJ_per_mol": 259, "log10_of_the_prefactor_of_exp(−ΔH/RT)_per_s": 14.6}}}, "species": [{"species": "CdF", "name": "cadmium monofluoride", "formula": "CdF", "spin": "doublet", "⟨S²⟩_in_ωB97M-V": 0.753, "starts_relaxed": {"by the learned potential": 8, "by DFT, until clearly higher": 1}, "in_PBE0-D3(BJ)": {"bonds_to_the_centre": [{"ligand": "F", "count": 1, "distances_Å": {"Cd–F": 1.993}, "bond_order": 0.38, "relaxed_force_constant_N_per_m": 250, "ligand's_intrinsic_charge_e": -0.83}], "centre's_charge_e": {"intrinsic": 0.83, "Bader": 0.71}, "centre's_intrinsic_spin_population": 0.83, "dipole_moment_D": 3.69, "highest_filled_level_eV": -6.68, "orbital_gap_eV": 2.9, "zero_point_energy_kJ_per_mol": 3.1, "entropy_at_298_K_J_per_mol_K": 242, "strongest_harmonic_infrared_bands_[cm⁻¹,km/mol]": [[511, 74]], "atoms_Å": "Cd 0.000 0.000 0.000; F -1.622 0.344 1.105"}}, {"species": "Cd", "name": "cadmium atom", "formula": "Cd", "spin": "singlet", "spins_tried": ["singlet", "triplet"], "in_PBE0-D3(BJ)": {"dipole_moment_D": 0.0, "highest_filled_level_eV": -6.33, "orbital_gap_eV": 5.69, "zero_point_energy_kJ_per_mol": 0.0, "entropy_at_298_K_J_per_mol_K": 168, "atoms_Å": "Cd 0.000 0.000 0.000"}}, {"species": "F", "name": "fluorine atom", "formula": "F", "smiles": "[F]", "spin": "doublet", "⟨S²⟩_in_ωB97M-V": 0.752}], "run_times": ["search over shapes, conformers and spins, with the learned potential OrbMol-v2 (2 atoms): 8 s on 4 vCPUs (AMD EPYC).", "PBE0-D3(BJ) relaxations and vibrations, in the DFT code, 3 runs (1 to 2 atoms): 4 to 21 s each on 4 vCPUs (AMD EPYC).", "single points in four functionals, with PBE0's charges and bond orders, in the DFT code, 3 runs (1 to 2 atoms): 3 to 28 s each on 4 vCPUs (AMD EPYC).", "PBE0 single points without and with spin–orbit coupling, in the DFT code, 3 runs (1 to 2 atoms): 3 to 17 s each on 4 vCPUs (AMD EPYC).", "CCSD(T) in a triple-zeta basis, and MP2 in a quadruple-zeta one, in the DFT code, 3 runs (1 to 2 atoms): 4 to 16 s each on 4 vCPUs (AMD EPYC).", "PBE0-D3(BJ) single points of the two unrelaxed fragments, in the DFT code (1 atoms): 7 s on 4 vCPUs (AMD EPYC)."]}